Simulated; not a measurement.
{"formula": "Nb9Ni4Ge", "space_group": "I4/mcm", "property": "optical response and colour of a metal", "method": {"name": "r²SCAN", "program": "dft", "known_error": "In our tests on 21 metals, its reflectance near 633 nm missed the measured one by 4 percentage points in the median, but by 19 to 28 in copper, TiN and AuAl₂, and in an earlier test by 38 in VN."}, "notes": ["The spectrum is that of independent particles, without local fields or spin–orbit coupling. The free electrons' damping isn't calculated, but taken as 0.1 eV. The transitions between bands are smeared by 0.1 eV, and their lifetimes, which would smooth peaks and dips, are left out.", "A reflectance is a flat surface's at normal incidence, and the colour is that of its mirror reflection in daylight. They and ε are means over polarisations. The film is free-standing and has that mean ε, and the sunlight is AM1.5G. The sphere is far smaller than the wavelength, and a value for a range is a mean over photon energy.", "The lowest plasmon is taken as the first energy at which ε₁ rises through zero with an ε₂ under 2, or under 5 if that zero is sharp. The strongest peak of energy loss can lie far higher. Over 8 eV ε₁ often grazes zero, so the plasmon can be many eV wide, and another zero could have counted. Its energy hasn't been tested against measurement."], "structure": {"cell": {"a": 13.134, "c": 5.042}, "sites": [["Nb", "4b", 0, 0.5, 0.25], ["Nb", "16k", 0.0698, 0.2934, 0], ["Nb", "16k", 0.085, 0.8353, 0], ["Ni", "8e", 0.25, 0.25, 0.25], ["Ni", "8h", 0.1306, 0.6306, 0], ["Ge", "4a", 0, 0, 0.25]], "relaxed_in": "r²SCAN", "starting_structure": "a calculated one from the Materials Project"}, "values": {"unscreened_plasma_energy_of_free_electrons_eV": 2.14, "least_unscreened_plasma_energy_over_polarisations_eV": 1.64, "polarisation_of_plasmon_and_onset": "along c", "lowest_plasmon_eV": 19.51, "interband_onset_eV": null, "reflectance_percent": {"450 nm": 60, "550 nm": 61, "633 nm": 63, "650 nm": 64}, "permittivity_at_633_nm": {"ε1": -5.6, "ε2": 30}, "interband_ε2": {"0.5 eV": 122, "0.75 eV": 98, "1 eV": 68, "1.25 eV": 54, "1.5 eV": 40, "2 eV": 30, "3 eV": 19, "5 eV": 12}, "plasmonic_quality_−ε1/ε2_at_633_nm": 0.19, "colour_CIELAB": {"L*": 83, "a*": 1, "b*": 2, "C*": 2}, "sunlight_absorbed_by_an_opaque_piece_percent": 34, "daylight_through_a_10_nm_film_percent": 15, "width_of_hyperbolic_range_eV": 0.0, "absorption_of_a_small_sphere_in_water_um2_per_um3": {"400 to 700 nm": 11, "700 to 1350 nm": 3.1}, "mean_interband_ε2_from_800_to_2500_nm": 74}, "ground_state": {"method": "r²SCAN", "program": "dft", "energy_above_hull_meV_per_atom": 20, "magnetic_order": "none"}, "notes_on_the_results": {"notes": ["The DFT code found the electrons' ground state again for the spectrum, with its own PAW datasets, at the structure that an earlier build had relaxed. The spectrum's ε₁ includes, at each photon energy, the part from the empty bands above those that are summed, and from the atoms' cores where their datasets allow that.", "The free electrons' plasma energy is 2.14 eV (1.6 across c and 2.9 along c). The plasmon is given for light polarised along c, where the crystal conducts best. With the transitions between bands, the lowest plasmon lies at 19.51 eV, where that polarisation's ε₁ rises through zero and ε₂, with the free electrons' part, is 0.89.", "For light polarised along c, the ε₂ of the transitions between bands is already over 1 at 0.3 eV, the lowest energy that is looked at, so no onset is given. A clear window, in which it stays under 1 just above the plasmon, is looked for only where the plasmon lies under 5 eV.", "At 633 nm, depending on the polarisation, it reflects 64% across c and 62% along c, a contrast of 3 points by the unrounded values.", "The absorption of a small sphere of it in water has no strong, clear peak between 0.5 and 5 eV, but rises to 46 μm² per μm³ by 5 eV. The sphere's plasmon needs ε₁ near −3.5 and a small ε₂.", "From 0.3 eV, the lowest energy that is looked at, to 0.87 eV, ε₁ is negative for one polarisation and positive for another. But to count as hyperbolic it has to be larger in size than ε₂ in both, and no such range is 0.05 eV wide. Within that stretch it comes nearest at 0.44 eV, where ε is 36 + 138i across c and −44 + 126i along c.", "ε₁ only grazes zero at the plasmon of 19.51 eV, so a small change in ε₁ would remove that crossing. At energies just above the plasmon it stays under 0.01, and it turns negative again at 19.65 eV. Its widest positive stretch after that is from 20.06 eV to the spectrum's end, at 24.00 eV."]}, "run_times": {"this_property": ["r²SCAN single point with independent-particle optics (28 atoms, 160 k-points, 264 empty bands, k·p interpolation between 80 of the k-points): 1.7 min on 16 vCPUs (Intel Xeon)."]}}